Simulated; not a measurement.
{"formula": "Cs3Au2I7", "space_group": "I4/mmm", "property": "relaxed structure and formation energy", "method": {"name": "r²SCAN+rVV10", "program": "our DFT code", "known_error": "On compounds with a large volume per atom in our tests, it missed measured formation enthalpies by 0.06 eV per atom and volumes by 1.7% on average. Its competing phases and elements may have used any of our builds. Put on one zero, their energies agreed within 0.13 meV per atom in nine of ten, but about one magnetic run in fifty ended in another state."}, "notes": ["A learned potential took the relaxation's first steps, and DFT finished it. No distortion of lower symmetry was looked for, except any that an order of spins or orbitals brings, so the crystal may be unstable against one.", "The values with spin–orbit coupling rest on a further run, with no atom moved. All the others leave it out. In our tests on six compounds, our DFT code and VASP differed by 0.01 eV per atom on average in the coupling's effect on the formation energy.", "The hull is built from a list of measured and predicted phases of these elements, in the same method. Most of those were relaxed by a learned potential and then loosely by DFT, which in a few left the potential's cell as it was.", "In our tests the cohesive energies of 22 transition metals missed by 0.4 eV per atom on average, and a compound carries its elements' errors in proportion.", "The states at the Fermi level are averaged over about 0.1 eV.", "A label such as Cs1 counts that element's sites, in the structure's order.", "The formation energy is relative to bcc Cs, fcc Au and solid I₂.", "Our list of phases has no other structure of this formula, so none was compared."], "caution": "Some of these results are doubtful; see the notes after them.", "structure": {"cell": {"a": 5.765, "c": 29.715}, "sites": [["Cs", "2a", 0, 0, 0], ["Cs", "4e", 0, 0, 0.1792], ["Au", "4e", 0, 0, 0.4039], ["I", "2b", 0, 0, 0.5], ["I", "4e", 0, 0, 0.3073], ["I", "8g", 0, 0.5, 0.0917]], "relaxed_in": "r²SCAN+rVV10", "before_relaxation": {"source": "a calculated one from the Alexandria database", "space_group": "I4/mmm", "cell": {"a": 5.891, "c": 30.322}, "sites": [["Cs", "2a", 0, 0, 0], ["Cs", "4e", 0, 0, 0.179], ["Au", "4e", 0, 0, 0.4045], ["I", "2b", 0, 0, 0.5], ["I", "4e", 0, 0, 0.3091], ["I", "8g", 0, 0.5, 0.0917]]}}, "values": {"formation_energy_eV_per_atom": -0.943, "energy_above_hull_meV_per_atom": 41, "cohesive_energy_eV_per_atom": 2.62, "band_gap_eV": 0.0, "states_at_fermi_level_per_eV_per_atom": 0.14, "unenhanced_sommerfeld_coefficient_mJ_per_K2_per_mol_of_atoms": 0.33, "density_g_per_cm3": 5.65, "volume_Å3_per_atom": 41.15, "magnetic_order": "none", "formation_energy_with_spin_orbit_eV_per_atom": -0.929, "band_gap_with_spin_orbit_eV": 0.0, "states_at_fermi_level_with_spin_orbit_per_eV_per_atom": 0.15, "dimensions_of_bonding": 3, "is_polar": false, "nearest_neighbours_Å": {"Au–I": 2.86, "Cs–I": 3.81}, "neighbours": {"Cs1": "12 I (8 at 3.97 and 4 at 4.08 Å) [CsI₁₂ cuboctahedron]", "Cs2": "9 I (1 at 3.81, 4 at 3.88 and 4 at 4.10 Å)", "Au": "6 I (1 at 2.86, 1 at 2.87 and 4 at 2.89 Å) [AuI₆ octahedron]", "I1": "2 Au at 2.86 Å (180° apart) and 4 Cs at 4.08 Å", "I2": "1 Au at 2.87 Å and 5 Cs (1 at 3.81 and 4 at 4.10 Å)", "I3": "2 Au at 2.89 Å (175° apart) and 4 Cs (2 at 3.88 and 2 at 3.97 Å)"}, "lowest_mixture_of_other_formulas": [{"formula": "CsAuI3", "space_group": "I4/mmm", "share_of_atoms": 0.833, "formation_energy_eV_per_atom": -0.82, "structure_is_from": "the Materials Project"}, {"formula": "CsI", "space_group": "Pm-3m", "share_of_atoms": 0.167, "formation_energy_eV_per_atom": -1.802, "structure_is_from": "the Materials Project"}], "energy_above_that_mixture_meV_per_atom": 41}, "notes_on_the_results": {"notes": ["Through its 6 I, Au shares corners with 5 Au (Au–I–Au 175 to 180°). That count leaves out Cs.", "The relaxed crystal is itself among the listed phases, one from Alexandria.", "No lower state came from starting with parallel or opposed spins.", "In our runs, under 1% of the halogen-rich crystals that began from a measured structure were metals without moments. So the real crystal may distort, split its valences or take moments, and have a gap, though HSE06 seldom opened one in such a metal's own structure."]}, "run_times": {"relaxation_and_ground_state": ["The learned potential PET-MAD, first guess at the structure, which DFT may not use (12 atoms): 10 s on 4 vCPUs (Intel Xeon).", "Our DFT code, r²SCAN+rVV10 single point, 11 runs: from 10 s (12 atoms, 49 k-points, light settings) to 49 s (24 atoms, 32 k-points, spin-polarised, light settings) on 4 vCPUs, summing to 4.5 min.", "Our DFT code, r²SCAN+rVV10 relaxation (12 atoms, 100 k-points, 5 steps): 40 s on 4 vCPUs (Intel Xeon 6975P-C).", "Our DFT code, r²SCAN+rVV10 relaxation (12 atoms, 243 k-points, 3 steps): 12 s on 16 vCPUs (Intel Xeon).", "Our DFT code, r²SCAN+rVV10 single point with band energies (12 atoms, 100 k-points, bands at 60 k-points): 3 s on one H100 GPU.", "Our DFT code, r²SCAN+rVV10 single point with density of states (12 atoms, 49 k-points, 392-point k-mesh for the density of states): 16 s on 4 vCPUs (AMD EPYC).", "Our DFT code, r²SCAN+rVV10+SOC single point with density of states (12 atoms, 49 k-points, 392-point k-mesh for the density of states): 4 s on one H100 GPU.", "Together these used 26 vCPU-minutes and 7 s of an H100."]}}